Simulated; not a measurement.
{"formula": "Ti2Sn3O10", "space_group": "Cmm2", "property": "Seebeck coefficient against doping and temperature", "of": {"carriers": "holes"}, "method": {"name": "Boltzmann equation at a constant relaxation time, on r²SCAN's bands with spin–orbit coupling", "program": "The DFT code and BoltzTraP2 26.3.1", "known_error": "In our only tests with gaps over 1 eV in r²SCAN, on three oxides and TiCoSb, whose gaps reach 2.2 eV, it fell short of all 14 measured coefficients, typically by a third. Our checks add no k-points between the lines that a note describes, so a value can occasionally be off by several times what they show, above all where many bands cross near an edge, as in a supercell."}, "notes": ["Each mass is that of one parabolic band with as many holes and the same conductivity or Seebeck coefficient.", "The values without an axis are for grains of all orientations side by side.", "While one sign of carrier conducts, the coefficient depends on how the relaxation time changes with energy, and not on its length. The second set of values has scattering in proportion to the density of states, which in doped crystals missed measurements by more, nearly always falling short, and sometimes had the wrong sign.", "The highest power factor is sought among the dopings of 10¹⁷ to 10²¹ per cm³ that give the coefficient the carriers' own sign, and leave the Fermi level within 0.5 eV of the gap.", "Doping only moves the Fermi level in the static crystal's bands, which is crude at 10²¹ per cm³. Phonon drag and polarons are left out, and whether the crystal can be so doped or so heated isn't calculated.", "The remaining notes are on the crystal's structure and ground state.", "The gap in r²SCAN is typically 20 to 30% too narrow, by our tests."], "structure": {"cell": {"a": 6.634, "b": 6.643, "c": 15.552}, "sites": [["Ti", "2a", 0, 0, 0], ["Ti", "2a", 0, 0, 0.1942], ["Ti", "2a", 0, 0, 0.5923], ["Ti", "2b", 0, 0.5, 0.4989], ["Sn", "2a", 0, 0, 0.3975], ["Sn", "2a", 0, 0, 0.7962], ["Sn", "2b", 0, 0.5, 0.0977], ["Sn", "2b", 0, 0.5, 0.2973], ["Sn", "2b", 0, 0.5, 0.692], ["Sn", "2b", 0, 0.5, 0.8984], ["O", "4d", 0.297, 0, 0.1965], ["O", "4d", 0.2971, 0, 0.9987], ["O", "4d", 0.3008, 0, 0.5899], ["O", "4d", 0.3058, 0, 0.7954], ["O", "4d", 0.3085, 0, 0.4012], ["O", "4e", 0, 0.1869, 0.0973], ["O", "4e", 0, 0.1912, 0.2928], ["O", "4e", 0, 0.191, 0.6906], ["O", "4e", 0, 0.1909, 0.9018], ["O", "4e", 0, 0.1989, 0.5008]], "relaxed_in": "r²SCAN", "starting_structure": "a calculated one from the Materials Project"}, "values": {"net_doping_per_cm3": [1e+18, 1e+19, 1e+20, 1e+21], "seebeck_coefficient_microvolt_per_K": {"300 K": [567, 370, 178, 50], "600 K": [646, 448, 253, 93], "900 K": [698, 500, 304, 130]}, "seebeck_coefficient_with_scattering_by_density_of_states_microvolt_per_K": {"300 K": [540, 344, 161, 9], "600 K": [613, 415, 219, 40], "900 K": [652, 453, 256, 72]}, "seebeck_coefficient_by_axis_microvolt_per_K": {"a": {"300 K": [575, 378, 184, 44], "600 K": [648, 449, 253, 90], "900 K": [697, 499, 302, 127]}, "b": {"300 K": [572, 375, 181, 46], "600 K": [646, 448, 252, 92], "900 K": [698, 499, 303, 130]}, "c": {"300 K": [483, 284, 84, 120], "600 K": [628, 432, 259, 124], "900 K": [727, 530, 341, 162]}}, "conductivity_over_relaxation_time_1e18_per_ohm_m_s": {"300 K": [0.012, 0.12, 1.1, 9.9], "600 K": [0.011, 0.11, 1.1, 9.3], "900 K": [0.0099, 0.099, 0.98, 8.7]}, "conductivity_over_relaxation_time_by_axis_1e18_per_ohm_m_s": {"a": {"300 K": [0.017, 0.17, 1.7, 14], "600 K": [0.016, 0.16, 1.6, 14], "900 K": [0.015, 0.15, 1.4, 13]}, "b": {"300 K": [0.016, 0.16, 1.6, 13], "600 K": [0.015, 0.15, 1.5, 13], "900 K": [0.014, 0.14, 1.4, 12]}, "c": {"300 K": [0.0027, 0.026, 0.16, 2.1], "600 K": [0.0015, 0.014, 0.13, 1.7], "900 K": [0.0014, 0.014, 0.14, 1.5]}}, "fermi_level_below_the_valence_band_top_eV": {"300 K": [-0.11, -0.05, 0.02, 0.2], "600 K": [-0.27, -0.15, -0.02, 0.18], "900 K": [-0.45, -0.27, -0.09, 0.16]}, "conductivity_mass_in_electron_masses": {"300 K": [2.4, 2.4, 2.5, 2.9], "600 K": [2.6, 2.6, 2.7, 3.0], "900 K": [2.8, 2.8, 2.9, 3.3]}, "seebeck_mass_in_electron_masses": {"300 K": [1.8, 1.8, 1.7, 1.7], "600 K": [1.6, 1.6, 1.6, 1.7], "900 K": [1.6, 1.6, 1.6, 1.7]}, "highest_power_factor_over_relaxation_time_1e10_W_per_m_K2_s": {"300 K": 3.6, "600 K": 8.6, "900 K": 15}, "doping_at_that_power_factor_per_cm3": {"300 K": 1e+20, "600 K": 4e+20, "900 K": 8e+20}, "seebeck_coefficient_at_that_power_factor_microvolt_per_K": {"300 K": 163, "600 K": 144, "900 K": 145}, "gap_of_these_bands_eV": 2.34}, "ground_state": {"method": "r²SCAN", "program": "dft", "energy_above_hull_meV_per_atom": 32, "magnetic_order": "none"}, "notes_on_the_results": {"notes": ["The bands have a gap of 2.34 eV, against a gap of 2.34 eV without spin–orbit coupling.", "The sums count the calculated bands' states within 1.2 eV of the band edges, with BoltzTraP2's limit on the Fermi function's argument (fd._FD_XMAX) set to 60. For the second set, our script finds the mean squared velocity at each energy in bins of 0.005 meV, on up to eight randomly shifted k-meshes.", "BoltzTraP2 interpolated the bands from 243 k-points that symmetry leaves distinct, and misses further points near the edges by about 1 meV. The crystal's lattice planes lie up to 15.6 Å apart, so each k-point near a band edge was put on a line of 16 across the zone, at right angles to those planes. As a check, the sums were repeated with lines of half as many, and with a Fourier series that is smoother from one line to the next, each time with other random shifts. That changes the given tables of Seebeck coefficients and conductivities by 2% or less, with a coefficient's size taken as at least 86 μV/K and at most 500."]}, "run_times": {"this_property": ["r²SCAN+SOC single point with band energies, 2 runs (30 atoms, 32 k-points): 5 s (bands at 40 k-points) and 5 s (bands at 32 k-points) on one H100 GPU.", "r²SCAN+SOC single point with band energies, 2 runs (30 atoms, 32 k-points): 1.7 min (bands at 98 k-points) and 3.0 min (bands at 99 k-points) on 16 vCPUs.", "BoltzTraP2, band interpolation and Boltzmann transport, 3 runs (30 atoms, 44 bands): from 32 s (135 irreducible k-points) to 56 s (243 irreducible k-points) on 4 vCPUs (AMD EPYC), summing to 2.3 min.", "Together these used 85 vCPU-minutes and 9 s of an H100."]}}